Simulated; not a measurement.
{"formula": "Mo5Si3", "space_group": "I4/mcm", "property": "thermal expansion", "method": {"name": "the quasi-harmonic approximation to first order (Grüneisen's relation), by finite displacements in r²SCAN", "program": "The DFT code for the forces and stresses, with our own scripts for the phonons and their sums", "known_error": "In our test of r²SCAN on 24 metals, mostly elements, the mean coefficient near 300 K was typically 10% from the measured one, and nine in ten were within 27%, while along an axis r²SCAN and PBEsol differed by up to 7 × 10⁻⁶/K in seven metals, and by 17 in a layered one."}, "notes": ["The phonons are frozen waves at 2 special wavevectors, in supercells of up to 32 atoms, with the crystal pulled and pushed by up to 0.8%.", "The modes and the stiffness are kept as at 0 K, so above 300 K a real crystal's coefficient usually rises further than these do.", "The full quasi-harmonic approximation, which lets the crystal soften as it swells and here, as a simplification, takes each frequency as a straight line in the strain, is no surer than the first order.", "In our test, a finer set of wavevectors typically moved the Grüneisen parameter of a group of modes by under 0.1, but by up to 0.4, and its mean frequency by up to 6%.", "The listed modes are at the volume of 0 K, and their Grüneisen parameters are for pressure from all sides. A single mode's is less sure than a group's, above all at a low frequency.", "In a metal the axes are much less sure than their mean.", "Left out are defects, melting and other changes of phase, and any anharmonicity beyond the modes' shift with strain.", "A mean coefficient is over the directions, and at one temperature unless a range is named. The bulk moduli are Reuss's bound. Those at 0 and 300 K are the static lattice's at those temperatures' volumes, so they have only the softening that comes from swelling. The modes are grouped by frequency, and their Grüneisen parameters are weighted by heat capacity. Those, the thermal pressures and any compliances are at the volume of 0 K with zero-point motion, and the mean coefficient is the thermal pressure over three times the modulus there.", "Wavevectors q are in the reciprocal axes of the conventional cell. After ≡ comes the shortest equivalent one."], "values": {"mean_linear_expansion_at_300_K_1e-6_per_K": 6.6, "expansion_by_axis_at_300_K_1e-6_per_K": {"a": 5.3, "b": 5.3, "c": 9.4}, "thermal_pressure_by_axis_at_300_K_MPa_per_K": {"a": 4.7, "b": 4.7, "c": 5.4}, "compliances_at_0_K_per_TPa": {"S11 + S12": 1.93, "S13": -0.71, "S33": 2.96}, "mean_linear_expansion_by_temperature_1e-6_per_K": {"100 K": 3.4, "200 K": 5.8, "300 K": 6.6, "400 K": 7.0, "500 K": 7.2, "700 K": 7.4, "1000 K": 7.6, "1300 K": 7.7}, "mean_linear_expansion_from_300_to_1000_K_1e-6_per_K": 7.3, "fully_quasi_harmonic_expansion_at_300_K_1e-6_per_K": 6.9, "electrons_part_of_expansion_1e-6_per_K": 0.1, "mean_gruneisen_parameter_at_300_K": 1.92, "mean_frequency_by_third_of_the_modes_cm-1": {"lowest": 144, "middle": 210, "highest": 375}, "gruneisen_parameter_by_third_of_the_modes": {"lowest": 1.9, "middle": 2.0, "highest": 1.8}, "part_of_mean_expansion_by_third_of_the_modes_1e-6_per_K": {"lowest": 2.4, "middle": 2.4, "highest": 1.8}, "thermal_pressure_at_300_K_MPa_per_K": 5.0, "zero_point_swelling_percent_of_volume": 0.38, "volume_at_300_K_Å3_per_atom": 14.32, "density_at_300_K_g_per_cm3": 8.17, "static_bulk_modulus_GPa": 254, "bulk_modulus_at_0_K_GPa": 251, "bulk_modulus_at_300_K_GPa": 247, "heat_capacity_at_constant_pressure_at_300_K_J_per_K_mol_atoms": 22.6, "specific_heat_at_300_K_J_per_g_K": 0.321, "electrons_part_of_heat_capacity_J_per_K_mol_atoms": 0.4, "calculated_wavevectors": [{"at": "q = (0, 0, 1) ≡ (1, 0, 0)", "percent_of_zone": 50.0, "modes_as_cm-1_and_gruneisen_parameter": [[108, 1.3], [111, 1.2], [115, 2.0], [115, 2.0], [121, 1.5], [122, 1.9], [122, 1.9], [136, 1.8], [153, 3.0], [155, 1.7], [155, 1.7], [166, 1.9], [166, 2.1], [166, 2.1], [178, 2.21], [178, 2.21], [178, 2.03], [178, 2.03], [183, 2.71], [184, 1.92], [191, 1.93], [191, 1.93], [194, 2.42], [196, 2.29], [201, 1.88], [206, 1.52], [219, 2.12], [224, 1.8], [224, 1.8], [249, 2.36], [258, 2.59], [275, 1.71], [275, 2.03], [275, 2.03], [283, 2.55], [364, 1.68], [364, 1.68], [370, 1.58], [370, 1.58], [371, 1.42], [382, 1.75], [386, 1.84], [386, 1.84], [403, 1.63], [423, 1.67], [423, 1.67], [428, 1.7], [473, 2.02]]}, {"at": "q = (1/2, 0, 1/2)", "percent_of_zone": 50.0, "modes_as_cm-1_and_gruneisen_parameter": [[122, 1.6], [122, 1.6], [126, 1.9], [126, 1.9], [142, 2.1], [142, 2.1], [143, 2.3], [143, 2.3], [152, 2.0], [152, 2.0], [158, 1.9], [158, 1.9], [161, 2.2], [161, 2.2], [173, 2.14], [173, 2.14], [178, 1.78], [178, 1.78], [183, 1.97], [183, 1.97], [185, 2.18], [185, 2.18], [194, 1.75], [194, 1.75], [201, 2.04], [201, 2.04], [215, 2.18], [215, 2.18], [255, 2.02], [255, 2.02], [271, 1.91], [271, 1.91], [282, 2.02], [282, 2.02], [365, 1.62], [365, 1.62], [373, 1.73], [373, 1.73], [380, 1.74], [380, 1.74], [384, 1.73], [384, 1.73], [392, 1.83], [392, 1.83], [416, 1.66], [416, 1.66], [421, 1.67], [421, 1.67]]}]}, "measured": ["The measured bulk modulus is 242 GPa (quoted by Tao et al., arXiv:1111.0792, 2011).", "Measured: bulk modulus 242 GPa (single crystal, average of single-crystal elastic constants).", "Measured: density 8.2 g/cm³ (D8m).", "Measured: density 8.24 g/cm³ (tetragonal).", "Measured: density 8.12 g/cm³ (D8m).", "Measured: heat capacity 43.095 cal/(mol K) (298 K).", "Measured: heat capacity 43.095 cal/(mol K), or 22.539 J/(K·mol of atoms) (298 K).", "Measured: linear thermal expansion coefficient 6.7 10⁻⁶/K.", "Measured: linear thermal expansion coefficient 11.5 10⁻⁶/K (D8m, single crystal, along c, 300 K).", "Measured: linear thermal expansion coefficient 13.7 10⁻⁶/K (W5Si3 type, powder, along c, 293 to 773 K, high-temperature XRD).", "Measured: volume 14.17 Å³/atom (diffraction)."], "structure": {"cell": {"a": 9.64, "c": 4.895}, "sites": [["Mo", "4b", 0, 0.5, 0.25], ["Mo", "16k", 0.0768, 0.2239, 0], ["Si", "4a", 0, 0, 0.25], ["Si", "8h", 0.1672, 0.6672, 0]], "relaxed_in": "r²SCAN", "starting_structure": "a measured one from the Crystallography Open Database"}, "ground_state": {"method": "r²SCAN", "program": "dft", "energy_above_hull_meV_per_atom": 0, "magnetic_order": "none"}, "notes_on_the_results": {"notes": ["The wavevectors were chosen by the learned potentials PET-OMAD and PET-MAD, which give 6.5 and 6.9 × 10⁻⁶/K for the mean coefficient, on structures that the potentials relaxed and DFT didn't. In our tests such a set typically missed a denser one's mean coefficient by 1%, and one time in ten by 4%, and an axis by three times as much.", "No mode at these wavevectors has a negative Grüneisen parameter.", "In DFT the crystal has no imaginary mode at the wavevectors that were calculated for these numbers, near the volume that zero-point motion gives it. The electrons are smeared by 0.25 eV, which can hide an instability that comes from states near the Fermi level. The crystal is stable throughout the zone in the learned potentials PET-OMAD, PET-MAD and PET-OMat, on structures that the potentials relaxed and DFT didn't.", "A separate calculation of its harmonic spectrum, by frozen waves, found no imaginary mode at its own wavevectors."]}, "run_times": {"this_property": ["The learned potential PET-OMAD, relaxation, and quasi-harmonic phonons in supercells (16-atom unit cell): 89 s on 4 vCPUs (Intel Xeon).", "The learned potential PET-MAD, relaxation, and quasi-harmonic phonons in supercells (16-atom unit cell): 2.6 min on 4 vCPUs (Intel Xeon).", "The learned potential PET-OMat, relaxation, and quasi-harmonic phonons in supercells (16-atom unit cell): 93 s on 4 vCPUs (Intel Xeon).", "r²SCAN single point, 16 runs (16 atoms, 160 k-points): from 11 s to 24 s (530 eV cutoff) on 4 vCPUs (AMD EPYC), summing to 3.7 min.", "r²SCAN single point, 68 runs (32 atoms): from 23 s (72 k-points) to 45 s (63 k-points, 533 eV cutoff) on 16 vCPUs (AMD EPYC), summing to 39 min.", "Together these used 11 vCPU-hours."]}}